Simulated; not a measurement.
{"formula": "Hf3RhGe3", "space_group": "C2/m", "property": "plasma frequency and Fermi velocity", "method": {"name": "r²SCAN", "program": "The DFT code and BoltzTraP2 26.3.1", "known_error": "In our tests on 28 metals, its plasma frequencies missed the measured ones by 13% in the median and were mostly too high, most of all in the magnets Fe and FeSn, at 1.7 and 2.6 times the measured."}, "notes": ["BoltzTraP2 interpolated the bands from 614 irreducible k-points. The sums over the Fermi surface are at 300 K, without spin–orbit coupling. The plasma frequency is Drude's, unscreened. All electrons are taken to have one mean free path λ, which isn't calculated. Correlations that make electrons heavier are left out."], "structure": {"cell": {"a": 10.088, "b": 3.964, "c": 13.05, "beta": 109.72}, "sites": [["Hf", "4i", 0.0163, 0, 0.3744], ["Hf", "4i", 0.1039, 0, 0.9208], ["Hf", "4i", 0.2374, 0, 0.2266], ["Rh", "4i", 0.2667, 0, 0.6031], ["Ge", "4i", 0.3722, 0, 0.454], ["Ge", "4i", 0.3758, 0, 0.9258], ["Ge", "4i", 0.4831, 0, 0.768]], "relaxed_in": "r²SCAN", "starting_structure": "a calculated one from the Alexandria database"}, "values": {"plasma_frequency_eV": 2.75, "rms_fermi_velocity_1e5_m_per_s": 3.71, "resistivity_times_mean_free_path_1e-16_ohm_m2": 26.2, "lowest_plasma_frequency_eV": 2.43, "highest_plasma_frequency_eV": 3.19, "resistivity_times_mean_free_path_along_best_axis_1e-16_ohm_m2": 20.1, "resistivity_times_mean_free_path_along_worst_axis_1e-16_ohm_m2": 33.8}, "ground_state": {"method": "r²SCAN", "program": "dft", "energy_above_hull_meV_per_atom": 34, "magnetic_order": "none"}, "notes_on_the_results": {"notes": ["The plasma frequency is 3.19 eV at 8° from a, 2.57 at 8° from the normal to the ab plane and 2.43 along b, with a root mean square of 2.75. On their own k-mesh, these sums have 0.37 states per eV and atom at the Fermi level.", "The resistivity times λ is 20.1 × 10⁻¹⁶ Ω m² at 3° from a, 28.3 at 3° from the normal to the ab plane and 33.8 along b, with a harmonic mean of 26.2."]}, "run_times": {"this_property": ["r²SCAN single point with band energies, 5 runs (14 atoms, 200 k-points): from 15 s (bands at 238 k-points) to 93 s (bands at 614 k-points) on 16 vCPUs, summing to 4.6 min.", "BoltzTraP2, band interpolation and Boltzmann transport, 3 runs (14 atoms, 6 bands): from 2 s (82 irreducible k-points) to 4 s (614 irreducible k-points) on 4 vCPUs (AMD EPYC), summing to 9 s.", "Together these used 74 vCPU-minutes."]}}